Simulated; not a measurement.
{"formula": "Ag2PdP2O7", "space_group": "C2/c", "property": "electric field gradients and quadrupole couplings", "method": {"name": "r²SCAN", "program": "dft", "known_error": "In our tests on 74 crystals, 83 quadrupole couplings of various elements lay typically 10% from the measured ones, and within 25% four times in five, though small ones can be far off."}, "notes": ["The gradients are for atoms at rest. Vzz is the tensor's principal value of largest size. A coupling is the size of eQVzz/h, for the isotope's tabulated quadrupole moment Q (Stone, IAEA, INDC(NDS)-0833, 2021). A site's number counts its element's sites in the structure's order.", "The remaining notes are on the crystal's structure and ground state.", "r²SCAN puts Cu's and Ag's filled d levels too high, so such a compound's gap is typically 0.8 to 1.5 eV too narrow, and can close."], "caution": "Some of these results are doubtful; see the notes after them.", "structure": {"cell": {"a": 16.272, "b": 5.554, "c": 8.56, "beta": 120.67}, "sites": [["Ag", "8f", 0.2435, 0.2056, 0.291], ["Pd", "4a", 0, 0, 0], ["P", "8f", 0.1023, 0.3429, 0.849], ["O", "4e", 0, 0.5245, 0.25], ["O", "8f", 0.1061, 0.1908, 0.003], ["O", "8f", 0.1068, 0.1918, 0.7028], ["O", "8f", 0.1792, 0.4692, 0.424]], "relaxed_in": "r²SCAN", "starting_structure": "a measured one from the Crystallography Open Database"}, "values": {"sites": {"Ag": {"Vzz_1e21_V_per_m2": 7.8, "asymmetry": 0.8}, "Pd": {"Vzz_1e21_V_per_m2": null}, "P": {"Vzz_1e21_V_per_m2": 5.24, "asymmetry": 0.47}, "O1": {"Vzz_1e21_V_per_m2": 12.7, "asymmetry": 0.65, "Vzz_axis": "at 27° to its shortest bond (to P)", "isotope": "17O", "quadrupole_coupling_size_MHz": 7.86, "highest_NQR_line_MHz": 2.21}, "O2": {"Vzz_1e21_V_per_m2": -9.99, "asymmetry": 0.94, "Vzz_axis": "at 88° to its shortest bond (to P)", "isotope": "17O", "quadrupole_coupling_size_MHz": 6.19, "highest_NQR_line_MHz": 1.65}, "O3": {"Vzz_1e21_V_per_m2": 9.58, "asymmetry": 0.99, "isotope": "17O", "quadrupole_coupling_size_MHz": 5.93, "highest_NQR_line_MHz": 1.57}, "O4": {"Vzz_1e21_V_per_m2": 8.49, "asymmetry": 0.31, "Vzz_axis": "towards a neighbouring P", "isotope": "17O", "quadrupole_coupling_size_MHz": 5.26, "highest_NQR_line_MHz": 1.55}}}, "ground_state": {"method": "r²SCAN", "program": "dft", "energy_above_hull_meV_per_atom": 0, "magnetic_order": "none"}, "notes_on_the_results": {"notes": ["In 10²¹ V/m², Vzz comes out as −25.5 (asymmetry 0.02) at Pd. That isn't given as a value, since it's what is left of large parts that cancel, on which our codes have disagreed.", "By Löwdin's projections, O1's p orbital along the axis of Vzz holds 1.48 electrons, and the two across it 1.80 each on average; O2's p orbital along the axis of Vzz holds 1.84 electrons, and the two across it 1.62 each on average; O3's p orbital along the axis of Vzz holds 1.53 electrons, and the two across it 1.77 each on average. These counts move charge from anions to cations, so they compare only between sites with like neighbours, and to about 0.03 electron. In our tests such counts followed large changes of a gradient, but not always those of about 10%.", "Where the asymmetry is near 1, Vzz's sign and axis say little."]}, "run_times": {"this_property": ["r²SCAN single point with electric field gradients (24 atoms, 120 k-points): 10 s on 16 vCPUs (AMD EPYC).", "r²SCAN single point (24 atoms, 120 k-points): 13 s on 16 vCPUs (AMD EPYC).", "Together these used 6.1 vCPU-minutes."]}}